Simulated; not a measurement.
{"formula": "CsAg2NbCl8", "space_group": "P-1", "property": "spin–orbit splittings at the band edges", "method": {"name": "r²SCAN with spin–orbit coupling", "program": "dft", "known_error": "In our tests on 11 semiconductors with no atom heavier than tellurium, r²SCAN's split-off energies were typically 5% under the measured ones (in Carrier and Wei, arXiv:cond-mat/0403409), while its gaps are usually too narrow, and its spin splittings have had only one test against measurement (Sakano et al., arXiv:1205.3005)."}, "notes": ["The bands, and so the gap, were made self-consistent with spin–orbit coupling, with no atom moved.", "The crystal has an inversion, which with time reversal keeps every level twofold, so no band's spins are split.", "Coordinates of k are in the reciprocal axes of the conventional cell.", "The remaining notes are on the crystal's structure and ground state.", "r²SCAN+rVV10 puts Cu's and Ag's filled d levels too high, so such a compound's gap is typically 1 to 2 eV too narrow, and can close."], "caution": "The crystal's structure or ground state is in some doubt; see the notes after the results.", "values": {"r²SCAN_gap_without_the_coupling_eV": 0.39, "r²SCAN_gap_with_the_coupling_eV": 0.38, "valence_top_at": "zone-boundary point k = (0.5, 0, −0.5)", "conduction_bottom_at": "zone-boundary point k = (0.5, 0, −0.5)", "valence_spin_splitting_meV": 0, "valence_spin_splitting_coefficient_α_eV_Å": 0, "conduction_spin_splitting_meV": 0, "conduction_spin_splitting_coefficient_α_eV_Å": 0}, "structure": {"cell": {"a": 6.256, "b": 7.036, "c": 8.176, "alpha": 104.56, "beta": 98.03, "gamma": 88.58}, "sites": [["Cs", "1a", 0, 0, 0], ["Ag", "2i", 0.5245, 0.4949, 0.8039], ["Nb", "1g", 0, 0.5, 0.5], ["Cl", "2i", 0.0376, 0.5207, 0.2177], ["Cl", "2i", 0.1921, 0.7976, 0.6097], ["Cl", "2i", 0.3243, 0.3169, 0.508], ["Cl", "2i", 0.5182, 0.7852, 0.0529]], "relaxed_in": "r²SCAN+rVV10", "starting_structure": "a calculated one from the Alexandria database"}, "ground_state": {"method": "r²SCAN+rVV10", "program": "dft", "energy_above_hull_meV_per_atom": 91, "magnetic_order": "none"}, "notes_on_the_results": {"notes": ["Without the coupling, neither edge is a threefold level that lies clear of the other bands, so no split-off energy is given.", "The remaining notes are on the crystal's structure and ground state.", "The crystal's relaxation moved far from the starting structure."]}, "run_times": {"this_property": ["r²SCAN single point (12 atoms, 36 k-points): 16 s on 4 vCPUs (Intel Xeon).", "r²SCAN single point (12 atoms, 120 k-points): 11 s on 16 vCPUs (Intel Xeon).", "r²SCAN single point with band energies, 3 runs (12 atoms, 75 k-points): from 9 s (bands at 30 k-points) to 18 s (bands at 231 k-points) on 16 vCPUs (Intel Xeon), summing to 37 s.", "r²SCAN+SOC single point with band energies (12 atoms, 48 k-points, with a search for the band edges over many further k-points): 25 s on 16 vCPUs (Intel Xeon).", "Together these used 21 vCPU-minutes."]}}